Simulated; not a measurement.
{"material": "amorphous B₁O₁.₀₉N₀.₂₇ on monolayer MoSe₂", "family": "amorphous insulators on monolayer channels", "design": {"channel": "MoSe2", "host": "B", "guest": null, "share": 0.4, "nitrogen": 0.2}, "what": "one periodic stack of amorphous B₁O₁.₀₉N₀.₂₇ and monolayer MoSe₂, with two interfaces", "formula": "Mo12B67H8N19O76Se24", "method": "A stack is periodic, with one perfect trigonal prismatic sheet of 12 formula units between the two faces of a film of the insulator. The film was melted and quenched alone by the learned potential PET-MAD, with every mass set to 25 u, and four hydrogens on each face, which extra anions balance (two H₂O in an oxide). Restraints kept it within 21 Å, the anions apart, and each hydrogen on an anion near its face. That potential, with D3's dispersion, laid the sheet on the film and set the stack's height. Then r²SCAN+rVV10 relaxed its atoms for up to about eight steps at Γ, and r²SCAN at one other k-point lined up the sheet and the film's middle by the potentials at their atoms. The insulator's edges are medians over 6 cells of the glass alone, which PET-MAD quenched and r²SCAN relaxed. They are from PBE0 with 1/ε∞ of exact exchange, in one snapshot of PET-MAD's zero-point and 300 K vibrations. The sheet is cut from the 2H crystal, as r²SCAN+rVV10 relaxes that. Its edges are the free sheet's in HSE06, each moved as spin–orbit coupling moves r²SCAN's. The code is our DFT code, but for the crystal, the spin–orbit shifts and the glass's ε∞, which are VASP's.", "check_against_measurements": {"summary": "This method failed its check, against 20 barriers for holes by photoemission on MoS₂ and WS₂ of one or more layers. A change of insulator was 1.31 eV off (root mean square), where 0.5 was allowed and predicting no change gives 1.28. The values were 1.0 eV off, and the worst, one each of TiO₂ and ZnO, 2.5 eV. Three changes of channel on silica were 0.95 eV off, against 0.57. Six conduction edges by internal photoemission were from 0.4 eV too low to 1.4 eV too high. These figures are from before hydrogen was tethered to the anions in the melt. The channel's gap, which the barrier for electrons subtracts, is unchecked, as are the density, the permittivity and the bonds.", "properties": {}}, "caveats": ["The barriers rest on the dipoles of the film's faces, which the potential and the assumed amount of hydrogen set, and the standard errors leave that out. The potential feels no long-range field, and nothing keeps a film unpolarised. So a stack's barriers are for the film's middle, between faces whose own can differ by 2 eV. An insulator that is grown on a sheet may meet it quite differently, and its screening of the sheet's gap isn't included.", "A stack has a gap if r²SCAN gives it over 0.3 eV at its one k-point. The others are averaged in, and the mean is unsound if they are the majority.", "By our own rule, a cell is partly crystallised if its cations' strongest Bragg peak is over half a perfect crystal's. Glassy ones have 0.15 to 0.4 of it, and some lie between.", "The hybrid's gaps of these glasses can miss those of real films by about 2 eV either way. Silica's is 9.9 eV against a measured 8.9 (Afanas'ev and Stesmans, 2000).", "The quick quench leaves defects in some films, such as molecules of water, or silicon with under four anions."], "this_stack": {"electron_barrier_ev": 1.72, "hole_barrier_ev": 4.853, "r2scan_gap_at_one_k_point_ev": 1.835}, "mean_of_all_stacks": {"electron_barrier_ev": 2.953, "hole_barrier_ev": 3.617, "percent_with_a_gap": 81.25}, "partly_crystallised": false, "strongest_bragg_peak_of_the_cations": 0.262, "closest_pair_across_without_hydrogen": {"atoms": "Se–O", "angstrom": 3.02}, "hydrogens_on_no_anion": 0, "oxygens_with_two_or_more_hydrogens": 0, "quench_ps": 15.0, "structure_from_learned_potential": {"lattice_angstrom": [[11.46, 0.0, 0.0], [-5.73, 9.924, 0.0], [0.0, 0.0, 28.428]], "sites_fractional": [["Mo", 0.1755, 0.6665, 0.057], ["Se", 0.8403, 0.3315, 0.9986], ["Se", 0.842, 0.3329, 0.1152], ["Mo", 0.3415, 0.9992, 0.0583], ["Se", 0.0081, 0.666, 0.9991], ["Se", 0.0081, 0.6661, 0.115], ["Mo", 0.1741, 0.1659, 0.0581], ["Se", 0.8417, 0.833, 0.9991], ["Se", 0.8408, 0.8323, 0.1152], ["Mo", 0.3417, 0.4993, 0.0572], ["Se", 0.009, 0.1662, 0.9987], ["Se", 0.0068, 0.1664, 0.1155], ["Mo", 0.5096, 0.8326, 0.0585], ["Se", 0.1744, 0.4991, 0.9984], ["Se", 0.1739, 0.4989, 0.114], ["Mo", 0.5075, 0.3324, 0.058], ["Se", 0.175, 0.9997, 0.0001], ["Se", 0.1737, 0.9988, 0.1163], ["Mo", 0.6748, 0.6657, 0.0571], ["Se", 0.3405, 0.3316, 0.9999], ["Se", 0.3412, 0.3335, 0.1159], ["Mo", 0.8422, 0.9997, 0.0572], ["Se", 0.5081, 0.6665, 0.9993], ["Se", 0.5091, 0.6647, 0.1158], ["Mo", 0.6751, 0.1659, 0.0578], ["Se", 0.3449, 0.8339, 0.0006], ["Se", 0.341, 0.8318, 0.1163], ["Mo", 0.841, 0.4983, 0.0571], ["Se", 0.508, 0.1657, 0.0002], ["Se", 0.5083, 0.1663, 0.1163], ["Mo", 0.0079, 0.8331, 0.0574], ["Se", 0.6736, 0.4977, 0.9991], ["Se", 0.6756, 0.4998, 0.1155], ["Mo", 0.007, 0.3316, 0.0564], ["Se", 0.6749, 0.9994, 0.9996], ["Se", 0.6763, 0.9999, 0.1162], ["O", 0.1634, 0.4272, 0.6872], ["B", 0.391, 0.133, 0.3172], ["N", 0.5266, 0.6613, 0.5252], ["O", 0.1094, 0.4388, 0.3191], ["B", 0.6308, 0.8069, 0.5211], ["B", 0.104, 0.7072, 0.7019], ["N", 0.0838, 0.6094, 0.3625], ["O", 0.5669, 0.6067, 0.3552], ["O", 0.872, 0.8452, 0.2338], ["O", 0.9243, 0.1439, 0.8879], ["B", 0.3795, 0.0039, 0.6133], ["O", 0.2665, 0.0113, 0.6021], ["B", 0.2074, 0.2312, 0.7136], ["B", 0.0449, 0.0592, 0.5669], ["O", 0.8879, 0.1003, 0.2541], ["O", 0.362, 0.2965, 0.8884], ["N", 0.6668, 0.4265, 0.8211], ["B", 0.6924, 0.4945, 0.6996], ["N", 0.0736, 0.0486, 0.2567], ["O", 0.7073, 0.1395, 0.2673], ["O", 0.721, 0.7927, 0.4018], ["B", 0.5194, 0.9985, 0.7501], ["B", 0.3577, 0.314, 0.497], ["B", 0.0025, 0.6622, 0.3802], ["O", 0.0696, 0.7013, 0.4261], ["B", 0.3327, 0.7779, 0.7196], ["B", 0.4399, 0.1409, 0.4963], ["O", 0.9811, 0.3695, 0.9058], ["O", 0.8928, 0.1968, 0.7483], ["O", 0.3736, 0.9599, 0.8434], ["O", 0.6826, 0.617, 0.4823], ["O", 0.767, 0.5591, 0.5754], ["B", 0.6109, 0.3429, 0.3023], ["O", 0.7537, 0.1034, 0.6801], ["B", 0.7759, 0.578, 0.4758], ["B", 0.184, 0.552, 0.6946], ["B", 0.6319, 0.3305, 0.4555], ["B", 0.5926, 0.7015, 0.3892], ["O", 0.9627, 0.2718, 0.6463], ["N", 0.9857, 0.9727, 0.8734], ["O", 0.168, 0.1459, 0.586], ["O", 0.9159, 0.5877, 0.8013], ["O", 0.4041, 0.2509, 0.5977], ["B", 0.8811, 0.7291, 0.3245], ["O", 0.1439, 0.8521, 0.4901], ["B", 0.4455, 0.272, 0.3926], ["B", 0.9494, 0.0387, 0.4862], ["B", 0.515, 0.2424, 0.6119], ["N", 0.5869, 0.2214, 0.4897], ["B", 0.3081, 0.3801, 0.3805], ["O", 0.8804, 0.4998, 0.2123], ["O", 0.9071, 0.1307, 0.4857], ["B", 0.8418, 0.1904, 0.2539], ["O", 0.3258, 0.311, 0.69], ["O", 0.9821, 0.8405, 0.3049], ["O", 0.1086, 0.2682, 0.2319], ["O", 0.6394, 0.0696, 0.533], ["B", 0.3437, 0.7935, 0.5769], ["O", 0.2743, 0.0524, 0.2931], ["O", 0.2784, 0.509, 0.5347], ["B", 0.2208, 0.1047, 0.2615], ["B", 0.9383, 0.2061, 0.7942], ["B", 0.0686, 0.3622, 0.2322], ["O", 0.4614, 0.8743, 0.7299], ["O", 0.3917, 0.7075, 0.5788], ["N", 0.4042, 0.6875, 0.2328], ["O", 0.3762, 0.1687, 0.3621], ["B", 0.7854, 0.5081, 0.792], ["O", 0.8232, 0.2753, 0.5027], ["N", 0.4592, 0.3366, 0.7598], ["B", 0.9735, 0.9081, 0.2653], ["O", 0.0796, 0.9675, 0.7988], ["B", 0.3934, 0.055, 0.8098], ["O", 0.4777, 0.4289, 0.5042], ["O", 0.2639, 0.7878, 0.5396], ["O", 0.6558, 0.0738, 0.7552], ["B", 0.1921, 0.3916, 0.5125], ["B", 0.0636, 0.529, 0.321], ["B", 0.1175, 0.7538, 0.8863], ["B", 0.9229, 0.4531, 0.2483], ["O", 0.0894, 0.198, 0.691], ["O", 0.7555, 0.6587, 0.3056], ["N", 0.0386, 0.7903, 0.8549], ["B", 0.8143, 0.8949, 0.5743], ["O", 0.9095, 0.6794, 0.4833], ["O", 0.2754, 0.681, 0.4231], ["B", 0.3962, 0.6214, 0.5462], ["N", 0.7112, 0.4831, 0.7477], ["B", 0.7281, 0.4822, 0.6158], ["O", 0.921, 0.2829, 0.8263], ["O", 0.8977, 0.9398, 0.4518], ["B", 0.0676, 0.2985, 0.6751], ["B", 0.9669, 0.0812, 0.858], ["O", 0.356, 0.1938, 0.4909], ["B", 0.3407, 0.2261, 0.7806], ["B", 0.7069, 0.0347, 0.5651], ["O", 0.3324, 0.0825, 0.9022], ["N", 0.3593, 0.1575, 0.8213], ["N", 0.9322, 0.3291, 0.2417], ["B", 0.0884, 0.0871, 0.7869], ["O", 0.0345, 0.037, 0.5191], ["O", 0.4849, 0.7019, 0.4102], ["O", 0.7841, 0.1274, 0.5978], ["O", 0.7477, 0.454, 0.4611], ["B", 0.1902, 0.4169, 0.3478], ["O", 0.3936, 0.3547, 0.404], ["O", 0.6417, 0.3474, 0.6123], ["O", 0.2349, 0.8443, 0.9084], ["O", 0.9418, 0.745, 0.6172], ["O", 0.9311, 0.9976, 0.594], ["B", 0.6548, 0.2145, 0.2824], ["N", 0.5267, 0.1978, 0.2981], ["O", 0.5764, 0.433, 0.3174], ["B", 0.2786, 0.1366, 0.5958], ["B", 0.9444, 0.2736, 0.8755], ["N", 0.9994, 0.1259, 0.8088], ["N", 0.2104, 0.1807, 0.7595], ["O", 0.5644, 0.3029, 0.4132], ["O", 0.0831, 0.5821, 0.689], ["B", 0.4483, 0.3673, 0.7111], ["B", 0.6358, 0.5676, 0.3268], ["B", 0.2634, 0.8863, 0.5131], ["B", 0.9118, 0.6735, 0.6588], ["B", 0.1604, 0.6583, 0.4051], ["B", 0.3501, 0.6227, 0.4057], ["N", 0.6991, 0.9046, 0.5604], ["N", 0.0499, 0.6125, 0.8768], ["B", 0.8349, 0.164, 0.6422], ["B", 0.0213, 0.137, 0.2466], ["O", 0.9038, 0.6815, 0.3669], ["O", 0.3096, 0.6511, 0.709], ["O", 0.8087, 0.777, 0.5606], ["O", 0.9925, 0.5411, 0.2855], ["B", 0.5579, 0.5659, 0.5037], ["B", 0.5936, 0.4022, 0.7778], ["B", 0.3153, 0.9628, 0.8852], ["B", 0.351, 0.1814, 0.8702], ["B", 0.8434, 0.6958, 0.5837], ["O", 0.0027, 0.7336, 0.6945], ["O", 0.7344, 0.3581, 0.2877], ["O", 0.2271, 0.8035, 0.7191], ["B", 0.9322, 0.2553, 0.5001], ["O", 0.5593, 0.4438, 0.6846], ["O", 0.4442, 0.0524, 0.7672], ["B", 0.0382, 0.7459, 0.4709], ["O", 0.4977, 0.1182, 0.6241], ["B", 0.9882, 0.6505, 0.8408], ["N", 0.7866, 0.547, 0.6606], ["B", 0.6862, 0.1882, 0.5092], ["B", 0.7692, 0.1249, 0.7279], ["O", 0.3791, 0.0068, 0.508], ["O", 0.3782, 0.8845, 0.6126], ["B", 0.7622, 0.863, 0.444], ["B", 0.0319, 0.9069, 0.8421], ["O", 0.0596, 0.3607, 0.5087], ["B", 0.2872, 0.5924, 0.2266], ["N", 0.2801, 0.4911, 0.3865], ["O", 0.235, 0.3085, 0.4942], ["O", 0.3107, 0.2118, 0.2355], ["O", 0.216, 0.3104, 0.344], ["O", 0.1613, 0.4952, 0.2231], ["O", 0.6706, 0.8533, 0.4764], ["H", 0.8928, 0.5881, 0.218], ["H", 0.7988, 0.7603, 0.2446], ["H", 0.4872, 0.777, 0.2291], ["H", 0.2682, 0.2499, 0.2165], ["H", 0.0368, 0.519, 0.8881], ["H", 0.3795, 0.3649, 0.8656], ["H", 0.6506, 0.3973, 0.8547], ["H", 0.9604, 0.9392, 0.9067]]}, "structure_after_r2scan": {"lattice_angstrom": [[11.46, 0.0, 0.0], [-5.73, 9.924, 0.0], [0.0, 0.0, 28.428]], "sites_fractional": [["Mo", 0.178, 0.6195, 0.0585], ["Se", 0.8423, 0.2852, 0.0005], ["Se", 0.8439, 0.2864, 0.118], ["Mo", 0.3431, 0.9526, 0.0598], ["Se", 0.0095, 0.619, 0.0006], ["Se", 0.0125, 0.6195, 0.1168], ["Mo", 0.1759, 0.1195, 0.0599], ["Se", 0.8438, 0.7866, 0.001], ["Se", 0.8429, 0.7848, 0.1177], ["Mo", 0.3435, 0.4527, 0.0589], ["Se", 0.01, 0.1195, 0.0005], ["Se", 0.0094, 0.1201, 0.1181], ["Mo", 0.5111, 0.7865, 0.0598], ["Se", 0.176, 0.4514, 0.9999], ["Se", 0.177, 0.4523, 0.1165], ["Mo", 0.5097, 0.2859, 0.0596], ["Se", 0.1759, 0.9528, 0.0018], ["Se", 0.176, 0.9524, 0.1183], ["Mo", 0.6765, 0.6189, 0.0592], ["Se", 0.3428, 0.2851, 0.001], ["Se", 0.3432, 0.2869, 0.1179], ["Mo", 0.844, 0.9532, 0.0596], ["Se", 0.5104, 0.6202, 0.0008], ["Se", 0.51, 0.6187, 0.1178], ["Mo", 0.6769, 0.1197, 0.0599], ["Se", 0.346, 0.7876, 0.0011], ["Se", 0.3431, 0.785, 0.1179], ["Mo", 0.8432, 0.4521, 0.0594], ["Se", 0.51, 0.1192, 0.0013], ["Se", 0.5098, 0.1196, 0.1182], ["Mo", 0.0101, 0.7859, 0.0595], ["Se", 0.6763, 0.4519, 0.0008], ["Se", 0.6767, 0.4527, 0.1177], ["Mo", 0.0091, 0.2855, 0.0588], ["Se", 0.6775, 0.9536, 0.0012], ["Se", 0.6775, 0.953, 0.1183], ["O", 0.1555, 0.381, 0.7024], ["B", 0.3945, 0.1837, 0.3227], ["N", 0.5401, 0.7063, 0.5237], ["O", 0.1136, 0.4892, 0.3219], ["B", 0.6439, 0.8514, 0.5194], ["B", 0.0885, 0.6593, 0.7093], ["N", 0.0902, 0.6651, 0.3626], ["O", 0.5719, 0.6571, 0.3534], ["O", 0.8829, 0.8993, 0.2327], ["O", 0.9108, 0.0848, 0.8844], ["B", 0.3836, 0.0423, 0.6136], ["O", 0.2712, 0.0492, 0.6006], ["B", 0.1935, 0.1748, 0.7083], ["B", 0.05, 0.0968, 0.5675], ["O", 0.8875, 0.1432, 0.2578], ["O", 0.2747, 0.2165, 0.8826], ["N", 0.6567, 0.3493, 0.8096], ["B", 0.6854, 0.4309, 0.6893], ["N", 0.0769, 0.0983, 0.261], ["O", 0.7048, 0.1793, 0.2716], ["O", 0.7307, 0.8426, 0.3992], ["B", 0.5176, 0.9583, 0.7536], ["B", 0.3776, 0.3617, 0.4972], ["B", 0.0095, 0.718, 0.38], ["O", 0.0861, 0.7705, 0.4242], ["B", 0.3185, 0.7347, 0.7283], ["B", 0.4608, 0.1907, 0.4956], ["O", 0.9694, 0.3113, 0.9051], ["O", 0.8907, 0.1625, 0.7453], ["O", 0.3577, 0.9155, 0.8447], ["O", 0.7021, 0.6691, 0.4831], ["O", 0.7935, 0.5963, 0.5729], ["B", 0.6114, 0.3881, 0.3026], ["O", 0.7477, 0.096, 0.6777], ["B", 0.7967, 0.6308, 0.4782], ["B", 0.1706, 0.5052, 0.7075], ["B", 0.6515, 0.3861, 0.4573], ["B", 0.6012, 0.7551, 0.3863], ["O", 0.9678, 0.2628, 0.6513], ["N", 0.961, 0.9075, 0.8649], ["O", 0.1743, 0.1852, 0.5842], ["O", 0.9015, 0.5281, 0.7914], ["O", 0.4098, 0.2882, 0.5943], ["B", 0.8842, 0.773, 0.3237], ["O", 0.1645, 0.905, 0.4919], ["B", 0.4606, 0.3327, 0.3961], ["B", 0.9574, 0.0823, 0.4851], ["B", 0.5218, 0.2845, 0.6139], ["N", 0.6065, 0.2699, 0.4881], ["B", 0.3206, 0.4387, 0.382], ["O", 0.8805, 0.5404, 0.2137], ["O", 0.9243, 0.1809, 0.4829], ["B", 0.8391, 0.2315, 0.2575], ["O", 0.3109, 0.2375, 0.6815], ["O", 0.9868, 0.8828, 0.3041], ["O", 0.1041, 0.3123, 0.2326], ["O", 0.6582, 0.1145, 0.5302], ["B", 0.3591, 0.838, 0.5772], ["O", 0.2734, 0.1033, 0.3012], ["O", 0.2939, 0.5526, 0.5375], ["B", 0.2221, 0.1582, 0.2693], ["B", 0.93, 0.1603, 0.7921], ["B", 0.0615, 0.4045, 0.2331], ["O", 0.4488, 0.8304, 0.7363], ["O", 0.4105, 0.7544, 0.5792], ["N", 0.4043, 0.6745, 0.2467], ["O", 0.3899, 0.2232, 0.3682], ["B", 0.7737, 0.4383, 0.7818], ["O", 0.842, 0.3244, 0.5036], ["N", 0.4478, 0.2642, 0.7498], ["B", 0.9796, 0.9562, 0.266], ["O", 0.0608, 0.9137, 0.7904], ["B", 0.385, 0.0141, 0.8119], ["O", 0.4987, 0.4758, 0.5042], ["O", 0.2879, 0.8364, 0.5377], ["O", 0.6548, 0.0266, 0.7533], ["B", 0.21, 0.4366, 0.5143], ["B", 0.0647, 0.5771, 0.3225], ["B", 0.0902, 0.6929, 0.8796], ["B", 0.9148, 0.4926, 0.2515], ["O", 0.078, 0.1547, 0.6866], ["O", 0.7593, 0.7023, 0.3046], ["N", 0.0213, 0.7314, 0.8443], ["B", 0.821, 0.9284, 0.5772], ["O", 0.9298, 0.7343, 0.4849], ["O", 0.2891, 0.7457, 0.4198], ["B", 0.4127, 0.667, 0.5468], ["N", 0.6998, 0.4088, 0.7363], ["B", 0.7382, 0.4939, 0.606], ["O", 0.9082, 0.2304, 0.8253], ["O", 0.9065, 0.9856, 0.4499], ["B", 0.0604, 0.2634, 0.6814], ["B", 0.9499, 0.0229, 0.853], ["O", 0.3757, 0.2424, 0.4889], ["B", 0.3264, 0.1696, 0.7752], ["B", 0.7212, 0.0766, 0.5632], ["O", 0.2754, 0.0173, 0.8976], ["N", 0.3394, 0.1099, 0.8189], ["N", 0.9273, 0.3702, 0.2459], ["B", 0.0736, 0.0367, 0.7817], ["O", 0.0332, 0.0727, 0.5196], ["O", 0.4966, 0.7631, 0.4064], ["O", 0.7901, 0.1637, 0.5981], ["O", 0.77, 0.5067, 0.4646], ["B", 0.199, 0.4719, 0.3496], ["O", 0.4078, 0.4159, 0.4059], ["O", 0.6438, 0.3709, 0.5914], ["O", 0.2026, 0.7827, 0.9043], ["O", 0.9186, 0.756, 0.6324], ["O", 0.9392, 0.032, 0.5956], ["B", 0.6524, 0.2562, 0.2842], ["N", 0.5275, 0.243, 0.3014], ["O", 0.5779, 0.4788, 0.3181], ["B", 0.2852, 0.1763, 0.5949], ["B", 0.932, 0.2164, 0.8746], ["N", 0.9872, 0.0763, 0.8044], ["N", 0.1972, 0.1312, 0.7547], ["O", 0.5825, 0.3709, 0.416], ["O", 0.0674, 0.5319, 0.7004], ["B", 0.4346, 0.2857, 0.7012], ["B", 0.6391, 0.6144, 0.3256], ["B", 0.2854, 0.9373, 0.5135], ["B", 0.8987, 0.6541, 0.6636], ["B", 0.1729, 0.7219, 0.403], ["B", 0.3615, 0.6834, 0.4038], ["N", 0.7148, 0.9468, 0.5582], ["N", 0.0219, 0.5509, 0.8707], ["B", 0.8365, 0.1709, 0.6432], ["B", 0.021, 0.1826, 0.2489], ["O", 0.9057, 0.7291, 0.3673], ["O", 0.296, 0.6069, 0.7203], ["O", 0.8093, 0.8053, 0.5699], ["O", 0.9853, 0.582, 0.2889], ["B", 0.5752, 0.613, 0.5034], ["B", 0.583, 0.3252, 0.767], ["B", 0.2796, 0.9057, 0.8831], ["B", 0.2958, 0.1174, 0.8659], ["B", 0.8457, 0.7235, 0.592], ["O", 0.9916, 0.69, 0.6982], ["O", 0.7329, 0.4012, 0.2865], ["O", 0.2121, 0.759, 0.7257], ["B", 0.9496, 0.3029, 0.5003], ["O", 0.5471, 0.3551, 0.6712], ["O", 0.4541, 0.0215, 0.7721], ["B", 0.057, 0.8044, 0.4713], ["O", 0.5007, 0.1543, 0.6245], ["B", 0.9687, 0.5899, 0.8323], ["N", 0.7795, 0.5229, 0.6549], ["B", 0.7041, 0.2363, 0.5087], ["B", 0.7657, 0.0957, 0.7259], ["O", 0.4003, 0.0578, 0.5085], ["O", 0.3812, 0.9214, 0.614], ["B", 0.7716, 0.9093, 0.4419], ["B", 0.0104, 0.8466, 0.833], ["O", 0.0772, 0.4053, 0.5106], ["B", 0.2854, 0.6073, 0.2308], ["N", 0.2904, 0.5483, 0.3878], ["O", 0.2544, 0.3558, 0.4952], ["O", 0.3157, 0.272, 0.2475], ["O", 0.226, 0.3658, 0.3467], ["O", 0.1542, 0.5386, 0.2237], ["O", 0.6794, 0.8979, 0.4745], ["H", 0.9071, 0.6342, 0.2147], ["H", 0.8122, 0.8084, 0.2385], ["H", 0.4988, 0.7362, 0.236], ["H", 0.2787, 0.309, 0.2255], ["H", 0.0119, 0.4606, 0.8835], ["H", 0.2887, 0.2869, 0.861], ["H", 0.6375, 0.3207, 0.8434], ["H", 0.9323, 0.8688, 0.8976]]}, "definitions": "The barrier for holes is the channel's valence edge less the insulator's, and that for electrons is the insulator's conduction edge less the channel's. By our own rule, the glass's valence edge passes over one filled level for every 20 anions, which in oxides usually puts it 0.2 to 0.7 eV under the highest, and with nitrogen can put it further. Its conduction edge passes over up to as many empty levels that are spread over fewer than ten atoms.", "run_times": ["r²SCAN and HSE06 on the channel in our DFT code, 2 runs (3 to 12 atoms): 10 to 58 s each on 16 vCPUs (AMD EPYC).", "melt, quench and vibrations of the glass with PET-MAD, 6 runs (137 atoms): 1,628 to 3,449 s each on 4 vCPUs (AMD EPYC, Intel Xeon).", "r²SCAN relaxation of the glass in our DFT code, 6 runs (137 atoms): 357 to 791 s each on 16 vCPUs (AMD EPYC, Intel Xeon).", "levels of the glass in our DFT code, once with HSE06 and twice with dielectric-dependent PBE0, 6 runs (137 atoms): 206 to 301 s each on 16 vCPUs (AMD EPYC).", "melt and quench of the film with PET-MAD, 16 runs (170 atoms): 2,036 to 6,498 s each on 4 vCPUs (AMD EPYC, Intel Xeon).", "relaxation of the sheet on the film with PET-MAD and D3, 16 runs (206 atoms): 356 to 1,137 s each on 4 vCPUs (AMD EPYC, Intel Xeon).", "r²SCAN+rVV10 relaxation of the stack in our DFT code, 16 runs (206 atoms): 74 to 151 s each on 16 vCPUs (AMD EPYC, Intel Xeon)."]}